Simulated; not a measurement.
{"formula": "Sc6PdGe2", "space_group": "P-62m", "property": "orbital make-up of the electronic states", "method": {"name": "r²SCAN, with Löwdin's projections of the states", "program": "our DFT code", "known_error": "In our tests on 61 crystals, our DFT code and VASP agreed within 0.05 eV on a centre and 1 point on a share nine times in ten, but another choice of orbitals often changes a share by 10 to 60% of itself, and typically moves a centre by 0.1 eV, or by 0.3 for an early metal's d and 0.7 for a metal's p."}, "notes": ["Our DFT code projects the states on free atoms' orbitals, made orthogonal by Löwdin's method, and our own script averages over energy, so counts and shares are approximate.", "A shell's centre is the mean energy of the middle 80% of its filled states, over all its element's atoms, and its marks are the means around their 10% and 90% points. Its count includes its share of the bonds, so a formally empty shell has one too.", "Energies are from the Fermi level, and states are counted down to −12 eV, or −17 for Sc 3d, Ge 4s and Ge 4p. A shell may have gaps between its marks, so its centre is a mean and needn't be a level. Weight in a distant band can pull a mark far out, and the centre too.", "Densities of states are of both spins, and are converged to about 5%, except beside narrow peaks and in dips. Those at the Fermi level are averaged over about 0.1 eV, so beside a steep edge they take in its tail.", "The rest of the states lies in shells that aren't named, such as most elements' outer s, or in no orbital, as between the atoms. Most metals' empty p shells aren't projected on, so their neighbours' counts and shares take in part of that weight.", "The d shell of Sc is wide enough to take in part of the neighbours' states, so its weight in the filled states and at the Fermi level can be too high.", "The remaining notes are on the crystal's structure and ground state.", "r²SCAN can give a metal moments that are too large, or that the real one lacks, and can choose the wrong order."], "structure": {"cell": {"a": 7.45, "c": 3.892}, "sites": [["Sc", "3f", 0.4075, 0, 0], ["Sc", "3g", 0.7426, 0, 0.5], ["Pd", "1a", 0, 0, 0], ["Ge", "2d", "1/3", "2/3", 0.5]], "relaxed_in": "r²SCAN", "starting_structure": "a calculated one from the Open Quantum Materials Database"}, "values": {"filled_shells": {"Sc 3d": {"electrons_per_atom": 1.8, "centre_eV": -1.45, "lower_mark_eV": -4.3, "upper_mark_eV": -0.2}, "Pd 4d": {"electrons_per_atom": 9.2, "centre_eV": -3.82, "lower_mark_eV": -4.2, "upper_mark_eV": -3.2}, "Ge 4s": {"electrons_per_atom": 1.5, "centre_eV": -8.48, "lower_mark_eV": -9.1, "upper_mark_eV": -6.3}, "Ge 4p": {"electrons_per_atom": 3.5, "centre_eV": -2.26, "lower_mark_eV": -3.8, "upper_mark_eV": -0.7}}, "states_at_the_fermi_level_per_eV_per_atom": 0.54, "mean_states_per_eV_per_atom_in_ranges_from_the_fermi_level": {"−1.5 to 0 eV": 0.7, "−0.3 to 0 eV": 0.89, "0 to 0.3 eV": 0.44, "0 to 1.5 eV": 0.89}, "shares_at_the_fermi_level_percent": {"Sc 3d": 78, "Ge 4p": 7, "Pd 4d": 3, "the rest": 12}, "states_at_the_fermi_level_per_eV_per_atom_of_its_element": {"Sc 3d": 0.64, "Pd 4d": 0.15, "Ge 4s": 0.01, "Ge 4p": 0.16}}, "ground_state": {"method": "r²SCAN", "program": "our DFT code", "energy_above_hull_meV_per_atom": 62, "magnetic_order": "ferromagnetic"}, "notes_on_the_results": {"notes": ["Within 1.5 eV of the Fermi level the density of states, per eV and atom and averaged over about 0.1 eV, is highest (1.58) at +0.65 eV. It stays above half of that from +0.43 to +1.13 eV. Within 1.5 eV of the Fermi level it is lowest (0.23) at −1.25 eV."]}, "run_times": {"this_property": ["Our DFT code, r²SCAN single point with density of states (9 atoms, 324 k-points, 1,700-point k-mesh for the density of states, spin-polarised): 49 s on 16 vCPUs (AMD EPYC)."]}}